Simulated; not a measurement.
{"formula": "C13H12N4O", "space_group": "P-1", "property": "relaxed structure and formation energy", "method": {"name": "r²SCAN+rVV10", "program": "dft", "known_error": "On molecular and organic crystals with hydrogen in our tests, none with a Hubbard U, it put 14 formation energies 0.1 eV per atom below their measured enthalpies, and made volumes 5% too small, on average. Its competing phases and elements may have used any of our builds. Put on one zero, their energies agreed within 0.13 meV per atom in nine of ten, but about one magnetic run in fifty ended in another state."}, "notes": ["The hull is built from a list of measured and predicted phases of these elements, in the same method. Most of those were relaxed by a learned potential and then loosely by DFT, which in a few left the potential's cell as it was.", "The formation energy leaves out zero-point energy, which matters with so much hydrogen.", "The cohesive energy is relative to free atoms, and not to free molecules.", "An organic compound can lie far above the hull and still keep, since its bonds change only over high barriers.", "The groups are judged by their atoms' distances, and leave out bonds to metals.", "A label such as C1 counts that element's sites, in the structure's order.", "The formation energy is relative to graphite, H₂ molecules, O₂ molecules and N₂ molecules.", "Our list of phases has no other structure of this formula, so none was compared.", "In a crystal of molecules, the gap in r²SCAN+rVV10 was typically 35 to 45% narrower than by G₀W₀ in our tests."], "values": {"formation_energy_eV_per_atom": -0.016, "energy_above_hull_meV_per_atom": 264, "cohesive_energy_eV_per_atom": 5.03, "band_gap_eV": 2.75, "gap_is_direct": false, "least_direct_gap_eV": 2.77, "density_g_per_cm3": 1.43, "volume_Å3_per_atom": 9.33, "magnetic_order": "none", "covalent_groups_of_non_metals_per_formula_unit": {"C13H12N4O": 1}, "dimensions_of_bonding": 0, "is_polar": false, "nearest_neighbours_Å": {"C–H": 1.08, "C–O": 1.23, "C–N": 1.29, "N–N": 1.36, "C–C": 1.39}, "neighbours": {"C1, C5, C6 and C7": "1 H at 1.08 to 1.09 Å, 1 N at 1.29 to 1.33 Å and 1 C at 1.39 to 1.45 Å (N–C–C 122°)", "C2": "1 O at 1.23 Å, 1 N at 1.37 Å and 1 C at 1.50 Å", "C3": "1 N at 1.34 Å and 2 C at 1.39 and 1.50 Å", "C4": "3 H (1 at 1.08 and 2 at 1.09 Å) and 1 N at 1.45 Å", "C8": "3 C (2 at 1.40 and 1 at 1.45 Å)", "C9, C10, C11, C12 and C13": "1 H at 1.08 to 1.09 Å and 2 C at 1.39 to 1.40 Å (C–C–C 120°)", "H1, H2, H3, H4, H5, H6, H7, H8, H9, H10, H11 and H12": "1 C at 1.08 to 1.09 Å", "O": "1 C at 1.23 Å", "N1 and N4": "2 C at 1.33 to 1.34 Å (116° apart)", "N2": "1 N at 1.36 Å and 2 C at 1.37 and 1.45 Å", "N3": "1 C at 1.29 Å and 1 N at 1.36 Å (C–N–N 117°)"}, "lowest_mixture_of_other_formulas": [{"formula": "C", "share_of_atoms": 0.417}, {"formula": "NH3", "space_group": "P2_13", "share_of_atoms": 0.4, "formation_energy_eV_per_atom": -0.365, "structure_is_from": "the Materials Project"}, {"formula": "NH4CH2O2N", "space_group": "Ibam", "share_of_atoms": 0.183, "formation_energy_eV_per_atom": -0.731, "structure_is_from": "the Materials Project"}], "energy_above_that_mixture_meV_per_atom": 264}, "structure": {"cell": {"a": 7.047, "b": 7.467, "c": 11.097, "alpha": 74.8, "beta": 84.12, "gamma": 85.38}, "sites": [["C", "2i", 0.03, 0.2427, 0.1665], ["C", "2i", 0.1356, 0.6714, 0.2398], ["C", "2i", 0.1449, 0.5072, 0.1853], ["C", "2i", 0.1547, 0.8037, 0.4169], ["C", "2i", 0.1451, 0.2541, 0.0553], ["C", "2i", 0.2607, 0.451, 0.5428], ["C", "2i", 0.2598, 0.5193, 0.0737], ["C", "2i", 0.3221, 0.2713, 0.621], ["C", "2i", 0.3245, 0.1059, 0.5834], ["C", "2i", 0.3803, 0.2649, 0.7391], ["C", "2i", 0.3863, 0.9392, 0.6619], ["C", "2i", 0.444, 0.0978, 0.8166], ["C", "2i", 0.4476, 0.9345, 0.7782], ["H", "2i", 0.0581, 0.7779, 0.5024], ["H", "2i", 0.0644, 0.8705, 0.7984], ["H", "2i", 0.1028, 0.9239, 0.3474], ["H", "2i", 0.1407, 0.1506, 0.0031], ["H", "2i", 0.2445, 0.5644, 0.5885], ["H", "2i", 0.2972, 0.8268, 0.4383], ["H", "2i", 0.2788, 0.1115, 0.4921], ["H", "2i", 0.3522, 0.6342, 0.0373], ["H", "2i", 0.3744, 0.3913, 0.7706], ["H", "2i", 0.3886, 0.8111, 0.633], ["H", "2i", 0.492, 0.096, 0.9066], ["H", "2i", 0.4968, 0.8034, 0.8383], ["O", "2i", 0.1032, 0.8262, 0.1709], ["N", "2i", 0.0297, 0.3676, 0.233], ["N", "2i", 0.1657, 0.645, 0.3633], ["N", "2i", 0.2243, 0.4716, 0.4286], ["N", "2i", 0.2623, 0.392, 0.0089]], "relaxed_in": "r²SCAN+rVV10", "before_relaxation": {"source": "a measured one from the Crystallography Open Database", "space_group": "P-1", "cell": {"a": 7.496, "b": 7.692, "c": 10.882, "alpha": 73.42, "beta": 84.84, "gamma": 88.53}, "sites": [["C", "2i", 0.0189, 0.2594, 0.1572], ["C", "2i", 0.1292, 0.6764, 0.2304], ["C", "2i", 0.1415, 0.5124, 0.1802], ["C", "2i", 0.1502, 0.8074, 0.4089], ["C", "2i", 0.1536, 0.2519, 0.0635], ["C", "2i", 0.2577, 0.4631, 0.5392], ["C", "2i", 0.2772, 0.5046, 0.087], ["C", "2i", 0.3185, 0.2878, 0.618], ["C", "2i", 0.3218, 0.1301, 0.5778], ["C", "2i", 0.3733, 0.2781, 0.7392], ["C", "2i", 0.379, 0.9676, 0.6576], ["C", "2i", 0.4325, 0.1157, 0.8177], ["C", "2i", 0.4352, 0.9601, 0.7775], ["H", "2i", 0.0719, 0.7775, 0.4892], ["H", "2i", 0.0717, 0.831, 0.8204], ["H", "2i", 0.1018, 0.9128, 0.3468], ["H", "2i", 0.1518, 0.1578, 0.023], ["H", "2i", 0.2479, 0.5633, 0.574], ["H", "2i", 0.2705, 0.8357, 0.4262], ["H", "2i", 0.2847, 0.1345, 0.4957], ["H", "2i", 0.3673, 0.5955, 0.0639], ["H", "2i", 0.37, 0.3838, 0.768], ["H", "2i", 0.3799, 0.8607, 0.6303], ["H", "2i", 0.4713, 0.1109, 0.8993], ["H", "2i", 0.4753, 0.8486, 0.8316], ["O", "2i", 0.0946, 0.8245, 0.1578], ["N", "2i", 0.0107, 0.3887, 0.218], ["N", "2i", 0.1595, 0.6531, 0.3559], ["N", "2i", 0.2174, 0.4836, 0.4237], ["N", "2i", 0.286, 0.3733, 0.0283]]}}, "measured": ["Measured at 120 K: a = 7.496 Å, b = 7.692 Å, c = 10.882 Å, α = 73.42°, β = 84.84° and γ = 88.53° (Gomes et al., Acta Crystallographica C, 2013; COD 2018996). The relaxed volume is 6.6% smaller. In the measured cell, the relaxed fractional coordinates put every atom but H within 0.30 Å of its measured place, and every H within 0.38 Å. A measured place of H is often rough, above all where it was found with X-rays, which hardly see H and put it too near the atom that it is bonded to."], "notes_on_the_results": {"notes": ["DFT reaches this structure both by itself and after a learned potential has taken the relaxation's first steps. No distortion of lower symmetry was looked for, except any that an order of spins or orbitals brings, so the crystal may be unstable against one.", "Its volume ends 7% smaller than in the measured structure from which it began. The calculation leaves out thermal and zero-point expansion.", "The strongest bonds, judged by their lengths, form separate C₁₃H₁₂ON₄ groups, and the shortest contact between those is H–H at 2.20 Å. Between atoms other than H it is C–O at 3.10 Å.", "No moments survive from a start with parallel spins.", "The band gap is indirect, from the zone-boundary point k = (0.5, 0.5, 0.5) to the zone-boundary point k = (0.5, 0.5, 0). At their nearest, the two edges' k-points lie 0.29 Å⁻¹ apart. The least direct gap lies at a point near k = (0.44, 0.5, 0.18). Here k is in the reciprocal axes of the conventional cell."]}, "run_times": {"relaxation_and_ground_state": ["The learned potential PET-MAD, first guess at the structure, which DFT may not use (60 atoms): 56 s on 4 vCPUs (AMD EPYC).", "r²SCAN+rVV10 single point, 2 runs (60 atoms, 18 k-points, spin-polarised): 20 to 23 s each on 16 vCPUs.", "r²SCAN+rVV10 relaxation, 5 runs (60 atoms): from 11 s (12 k-points, 2 steps) to 31 s (18 k-points, 18 steps) on 16 vCPUs, summing to 1.8 min.", "r²SCAN+rVV10 single point with band energies, 3 runs (60 atoms, 18 k-points): from 8 s (bands at 46 k-points) to 16 s (bands at 30 k-points) on 16 vCPUs, summing to 39 s.", "Together these used 55 vCPU-minutes."]}}